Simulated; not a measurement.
{"material": "P-31m Ta₂N(0001) on Fd-3m YIr₂(111)", "family": "joints between two conductors", "design": {"substrate": "YIr2", "film": "Ta2N", "fit": 1}, "method": "One abrupt interface between two stoichiometric slabs in vacuum, at 0 K, with the film strained to the substrate. Indices are on the axes of each space group's standard setting. Each crystal was relaxed beforehand in r²SCAN+rVV10 in VASP. The learned potential PET-MAD ranked its faces and endings, and with D3 chose the arrangement, and but for magnetic metals and some other magnets set the film's thinning and inner displacements and each slab's far face, which DFT holds as they are. r²SCAN+rVV10 in our DFT code (PAW, 480 eV, dipole correction) relaxed up to 6 Å on each side of the interface, and the same atoms of each slab alone, for up to three pairs of endings. The values are those of the pair with the highest work of separation less the cost of its two cuts, which is the potential's less what the bare slabs gain in DFT.", "check_against_measurements": {"summary": "The works were compared with published values for 30 pairs. The 6 pairs of solid elements, whose values rest on estimated surface energies, were 0.27 J/m² off (root mean square), but the 24 of a metal on a carbide, nitride or boride, mostly measured as liquid drops and then raised by 28% (the median by which the solid metals' calculated surface energies exceed their liquids' measured surface tensions), were 1.3 J/m² too high on average, and their differences hardly beat predicting none (1.15 against 1.26 J/m²). The work functions of 41 faces, nearly all of elements, were 0.31 eV off, and 0.11 eV too low on average. Works between other compounds, and the distance, are unchecked. About a fifth of the library was added after this comparison: most of its magnets, ordered alloys and semimetals, every crystal of over 24 atoms, and those with Pr, Nd or a noble gas.", "properties": {"work of separation": {"bar": "missed, with an error in a change of 1.18 J/m², against a bar of 0.45 and 1.44 for predicting no change", "least_change_taken_as_resolved": "1.45 J/m²"}, "contact potential": {"bar": "missed, with an error in a change of 0.41 eV, against a bar of 0.30 and 0.82 for predicting no change", "least_change_taken_as_resolved": "0.45 eV"}}}, "warnings": ["Nothing tests how far the two crystals would react in time, or whether this interface could be grown. Other faces, endings or oxygen contents can give very different values."], "substrate": {"formula": "YIr2", "space_group": "Fd-3m", "lattice_lengths_A": [7.514, 7.514, 7.514], "face": "(111)", "cells_in_the_ending": 1, "outer_planes_before_relaxing": "Ir, Y at 0.5 Å, Ir₃ at 2.2 Å", "on_the_relaxed_bare_face": "each element's outermost atom lies at a depth of 0.0 Å for Ir and 0.4 Å for Y", "bare_work_function_eV": 3.52}, "film": {"formula": "Ta2N", "space_group": "P-31m", "lattice_lengths_A": [5.279, 5.279, 4.923], "face": "(0001)", "cells_in_the_ending": 1, "outer_planes_before_relaxing": "Ta₃, N at 1.2 Å, Ta₃ at 2.4 Å", "on_the_relaxed_bare_face": "each element's outermost atom lies at a depth of 0.0 Å for Ta and 1.1 Å for N", "note": "The lattice lengths are the unstrained crystal's, and the bare levels the strained film's.", "bare_work_function_eV": 4.9}, "fit": "1 cell of Ta₂N(0001) on 1 of YIr₂(111), with [2-1-10] along [10-1], in 24.4 Å² and 45 atoms; the film is strained by +0.6% and +0.6% in the plane and −0.6% along its normal", "values": {"work_of_separation_J_per_m2": 4.67, "shortest_distance_across_A": 2.59, "contact_potential_eV": 1.38}, "standard_errors": {}, "definitions": {"work_of_separation_J_per_m2": "The energy to part the interface into two relaxed slabs, with the film still strained.", "shortest_distance_across_A": "The shortest distance between an atom of the substrate and one of the film.", "contact_potential_eV": "The film's work function less the substrate's, on the bare faces that join."}, "search": ["the learned potential PET-MAD, with D3's dispersion, relaxed 96 placings of 9 pairs of endings, and has a work of separation of 5.00 J/m² for this one", "YIr₂ ends, before relaxing and in one cell of its face, in Ir, Y at 0.5 Å, Ir₃ at 2.2 Å", "Ta₂N ends, before relaxing and in one cell of its face, in Ta₃, N at 1.2 Å, Ta₃ at 2.4 Å"], "other_endings": ["in the same DFT with Ta₂N ending in N, Ta₃ at 1.2 Å, N at 2.5 Å (the cut goes through a plane of N₂, and leaves it partly filled, with N), which ranks 0.36 J/m² behind: contact potential +1.31 eV and work of separation 4.11 J/m², with a bare work function of 4.83 eV for Ta₂N and N–Ir nearest across (its joined cell's furthest atom, of N, moved 0.21 Å)", "in the same DFT with YIr₂ ending in Y, Ir at 0.5 Å, Y at 1.1 Å, Ir₃ at 2.7 Å, which ranks 0.58 J/m² behind: contact potential +1.05 eV and work of separation 4.23 J/m², with a bare work function of 3.85 eV for YIr₂ and Ta–Ir nearest across (its joined cell's furthest atom, of Ir, moved 0.62 Å)"], "bonding": "shortest distance across 2.59 Å (Ta–Ir, the film's atom first); contacts within 1.17 times their covalent radii and 0.7 Å of both atoms' shortest: Ta–Ir 12.3 per nm² at 2.59–2.61 Å, Ta–Y 12.3 per nm² at 3.22 Å", "structure": {"cell_A": [[5.313, 0.0, 0.0], [-2.656, 4.601, 0.0], [0.0, 0.0, 40.96]], "symbols": "Y Ir Ir Ir Y Ir Y Ir Ir Ir Y Ir Y Ir Ir Ir Y Ir N N Ta Ta Ta N Ta Ta Ta N N Ta Ta Ta N Ta Ta Ta N N Ta Ta Ta N Ta Ta Ta", "substrate_atoms": 18, "positions_from_the_learned_potential_A": [[0.01, 3.06, 6.81], [4.02, 0.75, 8.22], [1.31, 0.74, 8.22], [2.66, 3.1, 8.22], [0.0, 3.07, 9.95], [2.66, 1.53, 10.34], [-2.66, 4.6, 10.93], [1.33, 2.3, 12.54], [-1.33, 2.3, 12.54], [2.66, 0.0, 12.54], [5.31, 0.0, 14.2], [-0.0, 3.07, 14.71], [2.65, 1.53, 15.2], [-1.34, 3.82, 16.86], [1.32, 3.85, 16.86], [0.01, 1.53, 16.86], [2.65, 1.53, 18.39], [-2.65, 4.6, 19.18], [2.65, 4.58, 34.15], [2.65, 1.52, 34.15], [4.4, 1.48, 33.22], [1.8, 3.05, 33.22], [1.74, 0.03, 33.22], [-0.01, 3.06, 32.01], [0.88, 4.59, 30.82], [3.53, 3.05, 30.83], [0.88, 1.51, 30.82], [2.65, 4.59, 29.59], [2.65, 1.52, 29.6], [4.41, 1.51, 28.35], [1.76, 3.05, 28.35], [-0.9, 4.59, 28.35], [-0.01, 3.05, 27.15], [0.88, 4.59, 25.94], [3.53, 3.05, 25.94], [0.88, 1.52, 25.94], [2.65, 4.59, 24.69], [2.65, 1.52, 24.7], [4.42, 1.52, 23.46], [1.75, 3.05, 23.47], [-0.89, 4.57, 23.47], [-0.01, 3.05, 22.3], [3.56, 0.01, 21.07], [3.51, 3.07, 21.07], [0.9, 1.5, 21.08]], "relaxed_positions_A": [[0.01, 3.06, 6.81], [4.02, 0.75, 8.22], [1.31, 0.74, 8.22], [2.66, 3.1, 8.22], [0.0, 3.07, 9.95], [2.66, 1.53, 10.34], [-2.66, 4.6, 10.93], [1.33, 2.3, 12.54], [-1.33, 2.3, 12.54], [2.66, 0.0, 12.54], [5.31, 0.0, 14.21], [0.0, 3.06, 14.7], [2.66, 1.53, 15.22], [-1.34, 3.81, 16.84], [1.29, 3.86, 16.87], [0.03, 1.54, 16.85], [2.65, 1.54, 18.38], [-2.66, 4.59, 19.16], [2.65, 4.59, 34.15], [2.66, 1.52, 34.15], [4.41, 1.49, 33.22], [1.81, 3.06, 33.22], [1.74, 0.03, 33.22], [-0.0, 3.06, 32.0], [0.88, 4.6, 30.82], [3.54, 3.06, 30.82], [0.88, 1.52, 30.82], [2.65, 4.59, 29.59], [2.65, 1.53, 29.59], [4.42, 1.52, 28.35], [1.77, 3.06, 28.35], [-0.89, 4.6, 28.35], [-0.01, 3.06, 27.14], [0.88, 4.59, 25.94], [3.54, 3.06, 25.94], [0.88, 1.52, 25.94], [2.65, 4.59, 24.7], [2.65, 1.52, 24.7], [4.42, 1.52, 23.46], [1.76, 3.06, 23.46], [-0.89, 4.59, 23.46], [-0.01, 3.06, 22.28], [3.56, 0.01, 21.06], [3.49, 3.05, 21.09], [0.89, 1.49, 21.08]], "largest_force_eV_per_A": 0.041}, "run_times": ["structure search with the learned potential PET-MAD and D3 (45 atoms): 137 s on 16 vCPUs (AMD EPYC).", "r²SCAN+rVV10 relaxation of a slab in our DFT code, 6 runs (18 to 45 atoms): 29 to 124 s each on 16 vCPUs (AMD EPYC, Intel Xeon).", "r²SCAN+rVV10 single point of a slab in our DFT code, 6 runs (18 to 45 atoms): 18 to 244 s each on 16 vCPUs (AMD EPYC, Intel Xeon).", "r²SCAN+rVV10 relaxation of a slab in our DFT code (18 atoms): 82 s on 16 vCPUs (AMD EPYC).", "r²SCAN+rVV10 single point of a slab in our DFT code (18 atoms): 58 s on 16 vCPUs (AMD EPYC)."]}